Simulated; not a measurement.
{"formula": "AgAlS2", "space_group": "I-42d", "property": "relaxed structure and ground state", "method": {"name": "MS2", "program": "VASP 6.6.1", "in_general": "The crystal is relaxed with density functional theory in VASP, a plane-wave PAW code, using MS2, a meta-GGA functional, with spin. DFT starts from a learned potential's guess (PET-MAD or PET-OMat) where that lies near the starting structure, and from the starting structure too where the guess goes far. A few collinear magnetic orders are tried wherever a moment survives, and the relaxation keeps the starting symmetry unless such an order lowers it. All this is at 0 K, for perfectly ordered crystals, without zero-point energy, spin–orbit coupling, a Hubbard U or long-range dispersion forces. VASP gives the energies, forces and stresses, and our own optimiser moves the atoms and the cell, with the stress corrected for the finite cutoff. In our tests, runs on one structure settled in states up to 0.17 eV per atom apart, and volumes were up to 8% too small."}, "structure": {"cell": {"a": 5.715, "c": 10.342}, "sites": [["Ag", "4a", 0, 0, 0], ["Al", "4b", 0, 0, 0.5], ["S", "8d", 0.2953, 0.25, 0.125]], "relaxed_in": "MS2", "starting_structure": "a measured one from the Crystallography Open Database", "before_relaxation": {"space_group": "I-42d", "cell": {"a": 5.695, "c": 10.26}, "sites": [["Ag", "4a", 0, 0, 0], ["Al", "4b", 0, 0, 0.5], ["S", "8d", 0.3, 0.25, 0.125]]}}, "values": {"volume_Å3_per_atom": 21.11, "density_g_per_cm3": 3.91, "formation_energy_eV_per_atom": -0.815, "band_gap_eV": 2.37, "least_direct_gap_eV": 2.4, "magnetic_order": "none"}, "measured": ["Measured at an unlisted temperature: a = 5.695 Å and c = 10.260 Å (Hahn et al., Zeitschrift für anorganische und allgemeine Chemie, 1953; COD 1509153). The relaxed volume is 1.5% larger. In the measured cell, the relaxed fractional coordinates put every atom within 0.03 Å of its measured place."], "notes_on_the_results": {"notes": ["Relaxed AgAlS₂: space group I-42d, 8 atoms in the primitive cell, 21.11 Å³ per atom, 3.91 g/cm³", "Neighbours: Ag has 4 S at 2.56 Å [AgS₄ tetrahedron, angles 105 to 119°]. Al has 4 S at 2.25 Å [AlS₄ tetrahedron]. S has 2 Al at 2.25 Å (117° apart) and 2 Ag at 2.56 Å. The shortest Ag–Ag distance is 3.85 Å, Ag–Al 3.85 Å and Al–Al 3.85 Å.", "Formation energy: −0.815 eV per atom, from fcc Ag (space group Fm-3m), fcc Al (space group Fm-3m) and orthorhombic S₈ (space group Fddd).", "Magnetism: no moments survive from a start with parallel spins.", "Band gap (MS2): 2.37 eV, indirect, from a point near k = (0.57, 0, 0) to Γ. The least direct gap is 2.40 eV, at Γ. Here k is in the reciprocal axes of the conventional cell."]}, "run_times": {"this_calculation": ["VASP, MS2 single point, 2 runs (8 atoms): 83 s (32 k-points, spin-polarised, light settings) and 97 s (147 k-points) on 4 vCPUs (Intel Xeon).", "The learned potential PET-OMat, finite-difference Hessian to precondition DFT's relaxation (8 atoms): 6 s on 4 vCPUs (Intel Xeon).", "VASP, MS2 relaxation (8 atoms, 32 k-points, 3 steps): 2.2 min on 4 vCPUs (Intel Xeon).", "VASP, MS2 single point with band energies (8 atoms, 75 k-points, bands at 79 k-points): 5.5 min on 4 vCPUs (Intel Xeon).", "Together these used 43 vCPU-minutes."]}}